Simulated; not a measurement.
{"formula": "Rb2PdF6", "space_group": "Fm-3m", "property": "lattice thermal conductivity", "of": {"temperature_K": 300}, "method": {"name": "the phonons' Boltzmann equation with three-phonon, four-phonon and isotope scattering, and wave-like tunnelling between branches, on forces from r²SCAN", "program": "The DFT code, phono3py 4.13 and FourPhonon 1.3, with our own scripts for the force constants", "known_error": "In our tests near 300 K, some in PBEsol, crystals that were too anharmonic for this method or had imaginary modes came out at 0.3 to 4 times the measured value."}, "notes": ["The crystal is taken as perfectly ordered, and any mixing of its elements on one kind of site, as in a solid solution, would usually lower the conductivity, and greatly if their masses differ widely.", "Wavevectors q are in the reciprocal axes of the conventional cell.", "The remaining notes are on the crystal's structure and ground state.", "In our tests on compounds of Rh, Ir, Pd, Pt or Au with oxygen or a halogen, the gap in r²SCAN was typically 30 to 50% narrower than HSE06's, which may itself be too wide."], "caution": "Some of these results are doubtful; see the notes after them.", "structure": {"cell": {"a": 8.538}, "sites": [["Rb", "8c", 0.25, 0.25, 0.25], ["Pd", "4a", 0, 0, 0], ["F", "24e", 0.2246, 0, 0]], "relaxed_in": "r²SCAN", "starting_structure": "a calculated one from the Materials Project"}, "values": {"conductivity_W_per_m_K": null}, "ground_state": {"method": "r²SCAN", "program": "dft", "energy_above_hull_meV_per_atom": 0, "magnetic_order": "none"}, "notes_on_the_results": {"notes": ["The conductivity isn't settled, since at 300 K the calculated widths of its phonons are on average 9.9% of their frequencies, and we trust this perturbation theory only up to 8%. Without four-phonon scattering, whose calculated rates are unsure once they are so high, the mean width would be 1.2%. The fitted force constants give no imaginary phonon.", "The solution itself came to 0.93 W/(m K), as a mean over directions. That and the figures below may be far off, and count as no values. In our tests, crystals that were too anharmonic mostly came out at 0.4 to 0.9 times their measured conductivities, but CuI at 4 times. The force constants were fitted to the forces in 56 randomly displaced supercells, with Born charges found by perturbation theory with r²SCAN.", "The heat capacity is 2.06 MJ/(m³ K). In displacements as large as classical thermal motion's, the cubic forces are 20% of the harmonic ones. The strongest bonds set that figure, which says little of a loosely held atom. Over all the modes, most of which carry little heat, the phonons' widths are on average 9.9% of their frequencies, and would be 1.2% without four-phonon scattering. Four-phonon collisions make 32% of the scattering of those that carry the heat.", "Half of the heat is carried by phonons below 39 cm⁻¹, and nine tenths below 66, in a spectrum that reaches 626 and whose widest gap runs from 291 to 540. Half is carried by free paths of over 7.1 nm, in modes that hold 2.2% of the heat capacity. Half is carried by phonons that are faster than 1.5 km/s, and half by those that live longer than 4.4 ps. These medians follow whichever modes still carry the heat, so more scattering can raise them.", "By frequency, in steps of 10 cm⁻¹ from zero, the shares of the heat are 4, 15, 11, 23, 21, 12, 6, 3 and 1%, with 5% above 90. By branch, counted from the lowest at each wavevector, the first 6 carry 27, 29, 33, 1, 3 and 1%, and the other 21 together 5%.", "These are the 8 modes with the largest shares of the heat on this mesh of 1,331 wavevectors, each with its number of equivalent wavevectors, its frequency, speed and lifetime, and their joint share: branch 3 at q = (1/11, 1/11, 1/11), ×8, 17 cm⁻¹, 2.8 km/s, 14 ps, 4.3%; branch 3 at q = (3/11, 1/11, 1/11), ×24, 32 cm⁻¹, 2.6 km/s, 7.5 ps, 4.2%; branch 3 at q = (2/11, 0, 0), ×6, 20 cm⁻¹, 2.7 km/s, 16 ps, 3.2%; branch 3 at q = (2/11, 2/11, 0), ×12, 28 cm⁻¹, 2.6 km/s, 7.6 ps, 2.4%; branch 3 at q = (5/11, 3/11, 1/11), ×48, 54 cm⁻¹, 2.1 km/s, 3.3 ps, 2.1%; branch 3 at q = (3/11, 3/11, 1/11), ×24, 42 cm⁻¹, 2.5 km/s, 4.4 ps, 2.0%; branch 3 at q = (4/11, 2/11, 0), ×24, 42 cm⁻¹, 2.4 km/s, 4.5 ps, 1.9%; branch 1 at q = (1/11, 1/11, 1/11), ×8, 9 cm⁻¹, 1.5 km/s, 22 ps, 1.9%. The modes nearest Γ also stand for the longer waves that the mesh misses, so their shares, and those of the lowest frequencies, depend on the mesh. The four-phonon rates are sampled at random, so the lifetime and share of a mode that is scattered mostly that way can be far off.", "It would be 92% higher without four-phonon scattering, the same with one isotope of each element, and the same by relaxation times. The rise without four-phonon scattering is more than those collisions' share suggests, partly since it rests on modes with little other scattering, which are sampled coarsely. Tunnelling between modes gives 20% of it, or 0.18 W/(m K), which is left out of the shares of the heat above. Our own correction for the longest sound waves, which phono3py's mesh samples poorly, gives 6% of the conductivity. In grains of 100 nm, whose walls scatter every phonon, it is 0.85 W/(m K), or 91% as much. That includes 0.18 W/(m K) of tunnelling, which was calculated again with the walls' scattering added to the modes' widths. Of the heat in those grains, tunnelling aside, half is carried below 40 cm⁻¹ and nine tenths below 68, and the lowest three branches carry 88%. Tunnelling isn't calculated again for the mean values without four-phonon scattering and with one isotope of each element, but is held at 0.18 W/(m K).", "By the fitted force constants, the lowest optical mode at Γ is 77 cm⁻¹, with 100% of its kinetic energy on F; and the lowest mode of the waves that double the cell, at L, is 37 cm⁻¹, moving the atoms mostly across the wavevector, with 37% of its kinetic energy on Rb, 32% on Pd and 31% on F. Under 40 cm⁻¹ the fit can be off by tens of cm⁻¹, and can hide a weak instability. A mode can be low because its atoms are heavy, so these shares needn't show which atom is held most loosely.", "At 300 K its phonons are strongly damped. Heat then also shifts their frequencies, which is left out, and can change the value by a third or more.", "A separate calculation of its harmonic spectrum, by frozen waves, found no imaginary mode at its own wavevectors."]}, "run_times": {"this_property": ["Drawing of randomly displaced supercells: 1 s on 4 vCPUs (Intel Xeon).", "r²SCAN single point, 48 runs: from 8 s (27 atoms, 4 k-points) to 20 s (36 atoms, 2×2×2 k-mesh) on 4 vCPUs (AMD EPYC), summing to 12 min.", "r²SCAN single point, 12 runs (45 atoms): from 7 s (2×2×2 k-mesh) to 14 s (12 k-points) on 16 vCPUs (AMD EPYC), summing to 2.0 min.", "r²SCAN DFPT permittivity and Born charges with their ground state (9 atoms, 5×5×5 k-mesh, further k-points of its own for the field's response): 15 s on 4 vCPUs (AMD EPYC).", "phono3py and FourPhonon, phonon Boltzmann transport with three-phonon scattering and randomly sampled four-phonon processes, after a fit of force constants to given forces (9 atoms, 1,331 three-phonon q-points): 51 s on 16 vCPUs (AMD EPYC).", "Together these used 95 vCPU-minutes."]}}